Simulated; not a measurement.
{"formula": "Ca2Al2Hf2O9", "space_group": "Pbcn", "property": "point defect", "of": {"defect": "Nb on Hf's site"}, "method": {"name": "r²SCAN supercell at one k-point, searched from several starting structures in PBEsol, relaxed in VASP, given its energies by single points in our DFT code, corrected for its size, and set against HSE06's band edges", "program": "VASP 6.6.1 for the supercells' structures, with our DFT code for their energies, our DFT code for the band edges and the permittivity, our DFT code for the search for higher spins, and pydefect 0.10.1 for the correction", "known_error": "Twenty donors' levels were 0.15 eV from measured ones on average, but the seven deeper than 0.1 eV were 0.4 off and the worst 1.4; formation energies were 0.5 eV off for Schottky and Frenkel pairs, nearly all in halides, and a like calculation of neutral oxygen vacancies was 0.8 eV off. All those tests but the oxygen vacancies' had VASP's energies for the supercells, and not our DFT code's. For those energies the cells weren't relaxed again in our DFT code, which would usually change the energies only slightly. A capture's relaxation and emission peak are more sensitive to that."}, "notes": ["Charges from +1 to −3 were calculated, in a supercell of 120 atoms whose images lie 10.6 Å apart. There, at one mean-value k-point, away from Γ, VASP relaxed 21 defect structures with PBEsol, and then, with r²SCAN, the best at each charge that the defect held. A relaxation stops, often at its first step in the second functional, once it is predicted to gain under 4 meV more in the first or 8 meV in the second, and that gain is counted. One that runs out of steps may have up to 50 meV left. The size correction (after Kumagai and Oba) uses a static permittivity of 10.1 to 13.8 by axis.", "The remaining notes are on the crystal's structure and ground state.", "The gap in r²SCAN is typically 20 to 30% too narrow, by our tests."], "caution": "Some of these results are doubtful; see the notes after them.", "structure": {"cell": {"a": 9.074, "b": 5.53, "c": 14.904}, "sites": [["Ca", "8d", 0.0643, 0.1392, 0.1442], ["Al", "8d", 0.1586, 0.3073, 0.528], ["Hf", "8d", 0.1537, 0.3587, 0.8326], ["O", "4c", 0, 0.4816, 0.25], ["O", "8d", 0.0125, 0.2318, 0.9266], ["O", "8d", 0.1636, 0.3108, 0.4095], ["O", "8d", 0.1645, 0.0309, 0.7724], ["O", "8d", 0.2279, 0.4227, 0.0723]], "relaxed_in": "r²SCAN", "starting_structure": "a guess, made by putting other elements into another crystal's structure, and relaxing or resizing it with learned potentials"}, "values": {"host_band_gap_eV": 6.84, "stable_charges": [1, 0, -1, -2, -3], "transition_levels": [{"charges": "+1/0", "above_valence_band_eV": 4.43, "below_conduction_band_eV": 2.41}, {"charges": "0/-1", "above_valence_band_eV": 5.32, "below_conduction_band_eV": 1.52}, {"charges": "-1/-2", "above_valence_band_eV": 6.08, "below_conduction_band_eV": 0.76}, {"charges": "-2/-3", "above_valence_band_eV": 6.77, "below_conduction_band_eV": 0.07}], "formation_energy_with_fermi_level_at_valence_band_top_eV": {"+1": -3.73, "0": 0.7, "-1": 6.02, "-2": 12.11, "-3": 18.88}, "formation_energy_with_fermi_level_in_mid_gap_eV": -0.31, "growth_for_these_energies": {"favours_the_defect": "most", "chemical_potentials_from_elements_at_0_K_eV": {"Nb": -0.88, "Hf": -3.55}, "in_equilibrium_with": ["solid Al₂O₃ from the Materials Project", "solid HfO₂ from the Materials Project", "solid CaNb₂O₄ from the Materials Project", "solid Ca₂AlNbO₆ from Alexandria"]}, "unpaired_electrons": {"+1": 0, "0": 1, "-1": 2, "-2": 3, "-3": 2}, "capture_of_a_carrier": {"charge_before": 0, "captures": "hole", "zero_phonon_line_eV": 4.43, "relaxation_energy_eV": 1.21, "mean_phonon_energy_meV": 76, "huang_rhys_factor": null, "classical_barrier_to_nonradiative_capture_eV": null, "emission_peak_if_radiative_eV": 3.22, "emission_width_at_300_K_eV": 0.75}}, "ground_state": {"method": "r²SCAN", "program": "our DFT code", "energy_above_hull_meV_per_atom": 0, "magnetic_order": "none"}, "notes_on_the_results": {"notes": ["Aligned by the mean electrostatic potential, HSE06's valence-band top lies 0.75 eV below r²SCAN's, and its conduction-band bottom 0.37 eV above r²SCAN's, whose gap is 5.72 eV with the supercell's settings. These values leave out spin–orbit coupling, which hardly changes the ground state's gap. Unless it is said below, a deep level stays put while those edges move, so its depth changes by that edge's shift.", "The formation energies and levels are from single points in our DFT code with r²SCAN, at the same k-point, on the structures that VASP relaxed: the perfect cell's and the defect's at charges of +1, 0, −1, −2 and −3. The elements' energies are our DFT code's too, as the chemical potentials are. The structures, the spins, the orbitals that decide which states count and the relaxation that follows a capture are VASP's. So are r²SCAN's own gap and band edges above, and the energy by which the perfect crystal traps a carrier, which therefore compares only roughly with the energies here.", "At a charge of +1, it has 6 O at 1.93 to 2.23 Å, where Hf had 6 O at 2.02 to 2.22 Å. At a charge of 0, with one unpaired electron and 87% of the atoms' spin on one Nb, it has 6 O at 1.99 to 2.24 Å, where Hf had 6 O at 2.02 to 2.22 Å. At a charge of −1, with two unpaired electrons and 90% of the atoms' spin on one Nb, it has 6 O at 2.09 to 2.28 Å, where Hf had 6 O at 2.02 to 2.22 Å. At a charge of −2, with three unpaired electrons and 87% of the atoms' spin on one Nb, it has 6 O at 2.23 to 2.31 Å, where Hf had 6 O at 2.02 to 2.22 Å. At a charge of −3, with two unpaired electrons and 86% of the atoms' spin on one Nb, it has 6 O at 2.16 to 2.50 Å, where Hf had 6 O at 2.02 to 2.22 Å.", "Where a closed shell's last filled and first empty orbitals lay close in energy and were at least partly localised, our DFT code relaxed it in r²SCAN both without spin and as a triplet. For the charge of −3, where they lay 0.68 eV apart, the triplet was then relaxed in VASP too, and there it lies 0.59 eV lower than the closed shell, and so takes its place. No state with opposed spins and no net moment was sought.", "At a charge of 0 the defect can capture a hole from the valence-band top, which frees 4.43 eV. The atoms then move, by 2.0 amu^½ Å in mass-weighted distance, and give 1.21 eV to phonons, so the emission peaks at 3.22 eV. Of that relaxation, 0.34 eV is the correction for the cell's size, mostly for the ions' polarisation beyond it. The motion and its forces are only those within the cell. By the forces that set off that motion, the phonons' mean energy is 76 meV. That makes the band 0.72 eV wide at half its height in the cold, and 0.75 eV at 300 K. The classical barrier to capture and the Huang–Rhys factor are too sensitive to the small forces that were left on the initial structure to be given. Any error in HSE06's gap passes into these energies. Stiff modes rule the phonons' mean energy, so a Huang–Rhys factor made from it would be a lower bound. This isn't the light of a transition within Nb's own d or f shells, which wasn't calculated. The hole is taken from its band's edge, though by this method it first traps itself in this crystal, by 0.85 eV, which would lower the zero-phonon line by as much. In our tests in GaN, this method's emission peaks were 0.15 to 0.9 eV too low.", "Where Nb has a partly filled d or f shell, its levels are less sure, since r²SCAN misplaces such a shell. That near the conduction-band bottom, and at so high a charge, (−2/−3) may not lie in the gap at all, given the error of the correction for the cell's size.", "O₂ is taken as no richer than at 1000 K and 1 bar, and all else is at 0 K. With the Fermi level less than 3.73 eV above the valence-band top, or less than 0.82 eV below the conduction-band bottom, its energy is below zero, so it would form until it had pushed the Fermi level back.", "The level (−2/−3) lies inside r²SCAN's own conduction band, and would leave the gap if it moved with that edge to HSE06's. By this method, the last electron at a charge of −2 and −3 is bound hardly more deeply, if at all, than one that traps itself in the perfect crystal, which gains 0.68 eV with its self-interaction avoided. So it may belong or pass to the host, and those charges may not be stable. Each charge's spin was chosen at a k-point that splits degenerate levels, and in PBEsol unless another came close there or a triplet was run as above, so a higher one may be the true one. Only the nearest neighbours are listed, so longer bonds may be left out. HSE06 often makes so wide a gap too narrow, by a few tenths of an eV or, in the widest, by over 2 eV, so levels may lie further from one edge or both than is given, and one just inside the true gap may be missed. The edges' error also passes into the formation energies of charged states, and of those with a shallow or localised carrier."]}, "run_times": {"this_property": ["Our DFT code, HSE06 single point with band energies (60 atoms, 8 k-points, bands at 2 k-points): 2.5 min on 32 vCPUs (AMD EPYC).", "Our DFT code, r²SCAN single point with band energies (60 atoms, 30 k-points, bands at 4 k-points): 24 s on 16 vCPUs (Intel Xeon).", "Our DFT code, r²SCAN DFPT Γ-point phonons, permittivity and Born charges with their ground state (60 atoms, 12 k-points, further k-points of its own for the field's response): 6.5 min on 16 vCPUs (Intel Xeon).", "pydefect, finite-size charge corrections, 26 runs: 2 to 4 s each on 4 vCPUs, summing to 67 s.", "Our DFT code, r²SCAN relaxation of a supercell's atoms, to compare its spins (120 atoms, 1 k-point, 3 steps): 4.8 min on 4 vCPUs (Intel Xeon).", "Our DFT code, r²SCAN relaxation of a supercell's atoms, to compare its spins (120 atoms, 1 k-point, spin-polarised, 10 steps): 4.4 min on 16 vCPUs (Intel Xeon).", "Our DFT code, r²SCAN single point, 6 runs (120 atoms, 1 k-point): from 42 s (charged cell) to 2.8 min (spin-polarised, charged cell) on 4 vCPUs (Intel Xeon), summing to 11 min.", "Its runs, timed or not, include those on the perfect crystal, and any on an element, but not those behind its hull of competing phases."]}}